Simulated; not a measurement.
{"formula": "Sr3Ga3Al", "space_group": "C2/m", "property": "orbital make-up of the electronic states", "method": {"name": "r²SCAN, with Löwdin's projections of the states", "program": "our DFT code", "known_error": "In our tests on 61 crystals, our DFT code and VASP agreed within 0.05 eV on a centre and 1 point on a share nine times in ten, but another choice of orbitals often changes a share by 10 to 60% of itself, and typically moves a centre by 0.1 eV, or by 0.3 for an early metal's d and 0.7 for a metal's p."}, "notes": ["Our DFT code projects the states on free atoms' orbitals, made orthogonal by Löwdin's method, and our own script averages over energy, so counts and shares are approximate.", "A shell's centre is the mean energy of the middle 80% of its filled states, over all its element's atoms, and its marks are the means around their 10% and 90% points. Its count includes its share of the bonds, so a formally empty shell has one too.", "Energies are from the Fermi level, and states are counted down to −17 eV. A shell may have gaps between its marks, so its centre is a mean and needn't be a level. Weight in a distant band can pull a mark far out, and the centre too.", "Densities of states are of both spins, and are converged to about 5%, except beside narrow peaks and in dips. Those at the Fermi level are averaged over about 0.1 eV, so beside a steep edge they take in its tail.", "The rest of the states lies in shells that aren't named, such as most elements' outer s, or in no orbital, as between the atoms. Most metals' empty p shells aren't projected on, so their neighbours' counts and shares take in part of that weight.", "The empty d shell of Sr is projected on for the shares, and not for the counts.", "The d shell of Sr is wide enough to take in part of the neighbours' states, so its weight at the Fermi level can be too high."], "structure": {"cell": {"a": 11.397, "b": 4.762, "c": 15.466, "beta": 111.15}, "sites": [["Sr", "4i", 0.0333, 0, 0.3838], ["Sr", "4i", 0.1058, 0, 0.9215], ["Sr", "4i", 0.2501, 0, 0.2306], ["Ga", "4i", 0.3651, 0, 0.4647], ["Ga", "4i", 0.405, 0, 0.9234], ["Ga", "4i", 0.4471, 0, 0.7683], ["Al", "4i", 0.2598, 0, 0.6016]], "relaxed_in": "r²SCAN", "starting_structure": "a calculated one from the Alexandria database"}, "values": {"filled_shells": {"Ga 4s": {"electrons_per_atom": 1.3, "centre_eV": -5.99, "lower_mark_eV": -7.8, "upper_mark_eV": -2.6}, "Ga 4p": {"electrons_per_atom": 2.8, "centre_eV": -1.67, "lower_mark_eV": -5.1, "upper_mark_eV": -0.3}, "Al 3p": {"electrons_per_atom": 2.4, "centre_eV": -2.51, "lower_mark_eV": -6.7, "upper_mark_eV": -0.5}}, "states_at_the_fermi_level_per_eV_per_atom": 0.49, "mean_states_per_eV_per_atom_in_ranges_from_the_fermi_level": {"−1.5 to 0 eV": 0.63, "−0.3 to 0 eV": 0.54, "0 to 0.3 eV": 0.55, "0 to 1.5 eV": 0.51}, "shares_at_the_fermi_level_percent": {"Ga 4p": 50, "Sr 4d": 35, "Al 3p": 6, "Ga 4s": 2, "the rest": 7}, "states_at_the_fermi_level_per_eV_per_atom_of_its_element": {"Sr 4d": 0.4, "Ga 4s": 0.02, "Ga 4p": 0.58, "Al 3p": 0.22}}, "ground_state": {"method": "r²SCAN", "program": "our DFT code", "energy_above_hull_meV_per_atom": 27, "magnetic_order": "none"}, "notes_on_the_results": {"notes": ["Within 1.5 eV of the Fermi level the density of states, per eV and atom and averaged over about 0.1 eV, is highest (0.87) at −0.45 eV. It stays above half of that from −1.88 to +0.28 eV, which reaches beyond those 1.5 eV. Within 1.5 eV of the Fermi level it is lowest (0.25) at +0.55 eV."]}, "run_times": {"this_property": ["Our DFT code, r²SCAN single point with density of states, 2 runs (14 atoms, 8×8×8 k-mesh, 15×15×15 k-mesh for the density of states): 10 min each on 16 vCPUs (AMD EPYC).", "Of these, the runs added for the analysis of the shells (methods run: r²SCAN) used 2.7 vCPU-hours.", "Of these, the runs added for the analysis of the Fermi level (methods run: r²SCAN) used 2.7 vCPU-hours.", "A calculation may also rest on runs that weren't added for it."]}}